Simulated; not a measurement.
{"formula": "CsTlNiF6", "space_group": "Imma", "property": "refractive index and optical absorption", "method": {"name": "r²SCAN+U by independent particles, moved to HSE06's gap, without excitons, local fields, phonons or spin–orbit coupling", "program": "dft", "known_error": "We have no test on magnets, and in our tests on 54 other crystals with direct gaps over 1.2 eV, it missed the refractive index measured below the gap by 3% on average."}, "notes": ["In a magnet one shift for all transitions is crude, and those within an ion's own shell, which colour many such crystals, are missing. If p, d or f levels of Tl form a band edge, spin–orbit coupling mixes them, which can brighten a weak or forbidden transition, though not one that parity forbids, and can shrink the spread between polarisations.", "The onsets share the error of HSE06's gap. In our tests on 44 magnetic insulators of 3d metals, HSE06 missed the measured gap, mostly an edge of absorption, by 0.7 eV on average, and was usually too wide.", "The remaining notes are on the crystal's structure and ground state.", "In our tests on five chlorides and bromides, the gap in r²SCAN with a U was up to 1.5 eV too narrow. We have tested no fluoride, whose gap may be several eV too narrow.", "r²SCAN+U can choose the wrong magnetic order, or give one to a crystal that really has none."], "values": {"refractive_index_at_long_wavelengths": 1.57, "electronic_permittivity": 2.46, "refractive_index_at_589_nm": 1.59, "refractive_index_at_589_nm_by_polarisation": {"along a": 1.61, "along b": 1.57, "along c": 1.59}, "birefringence_at_long_wavelengths": 0.038, "birefringence_at_589_nm": 0.039, "abbe_number": 28, "onset_of_direct_absorption_at_1_per_μm_eV": 3.58, "onset_above_band_gap_eV": 0.47, "onset_of_direct_absorption_at_10_per_μm_eV": 5.46, "direct_absorption_at_589_nm_per_μm": 0, "efficiency_of_an_ideal_solar_cell_0.5_μm_thick_by_direct_absorption_percent": 1.2}, "structure": {"cell": {"a": 7.554, "b": 7.913, "c": 10.618}, "sites": [["Cs", "4e", 0, 0.25, 0.5864], ["Tl", "4a", 0, 0, 0], ["Ni", "4c", 0.25, 0.25, 0.25], ["F", "4e", 0, 0.25, 0.2955], ["F", "4e", 0, 0.25, 0.9039], ["F", "16j", 0.2185, 0.0681, 0.1189]], "relaxed_in": "r²SCAN+U (U = 2.4 eV on Ni)", "starting_structure": "a calculated one from the Alexandria database"}, "ground_state": {"method": "r²SCAN+U", "program": "dft", "energy_above_hull_meV_per_atom": 5, "magnetic_order": "antiferromagnetic"}, "notes_on_the_results": {"notes": ["Every transition is moved up by 0.91 eV, which makes the least direct gap 3.14 eV, as in HSE06. That is also its band gap, to within 0.02 eV.", "The transition across r²SCAN+U's least direct gap, at Γ, is forbidden or nearly so: its Kane energy 2|p|²/m is under 0.01 eV. The first transition at that point whose mean Kane energy is 1 eV or more lies 2.40 eV higher.", "Direct absorption that is under 1 per μm, but can still matter in a thick piece, begins at the least direct gap of 3.14 eV.", "Some polarisation reaches 1 per μm at 3.50 eV, and at 3.84 eV all of them do, a spread of 0.34 eV. By axis, it is first reached at 3.84 eV along a, 3.59 eV along b and 3.50 eV along c.", "Up to 10 eV, the mean ε₂, smoothed by 0.1 eV, has peaks of 0.53 at 4.4 eV, 1.2 at 6.9 eV, 1.0 at 7.7 eV and 1.1 at 8.8 eV.", "Sunlight (AM1.5G) offers 1.3 mA/cm² above the band gap of 3.12 eV, of which a film 500 nm thick on a mirror, with no reflection at its front, absorbs 0.5. With only the radiative loss of a perfect absorber with that gap, a film's efficiency would be 1.2%."]}, "run_times": {"this_property": ["HSE06 single point with band energies (18 atoms, 3×3×3 k-mesh, bands at 5 k-points, spin-polarised): 87 s on 16 vCPUs (Intel Xeon Platinum 8488C).", "r²SCAN+U single point with independent-particle optics (18 atoms, 5×5×5 k-mesh, 156 bands, k·p interpolation between the k-points, spin-polarised): 47 s on 16 vCPUs (AMD EPYC).", "r²SCAN+U single point with independent-particle optics (18 atoms, 5×5×5 k-mesh, 1 k-point for the optics, 38 empty bands, spin-polarised): 36 s on 16 vCPUs (AMD EPYC).", "Together these used 45 vCPU-minutes."]}}